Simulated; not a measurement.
{"formula": "K2ZnF4", "space_group": "I4/mmm", "property": "electronic permittivity and Born charges", "method": {"name": "HSE06 perturbation theory, with the ions held, on the structure from r²SCAN", "program": "dft", "known_error": "In our tests of HSE06 on 19 crystals without moments, the electronic permittivity was typically 2% from the measured one, and at worst 35% too low."}, "notes": ["The indices and the reflectance, at normal incidence, hold well below the gap and above the vibrations, and the polarisability is by Clausius and Mossotti's relation. A single permittivity is a mean over directions, and the single index and the reflectance follow from the mean electronic permittivity. The principal indices are listed lowest first, and the birefringence is their spread.", "Tensors have x along a and y in the plane of a and b, and a Born tensor is that of the atom at its site's listed position, with a row for each direction of the field. An element's sites are numbered in the structure's order.", "The structure's stability wasn't tested in HSE06.", "The remaining notes are on the crystal's structure and ground state.", "The gap of a halide in r²SCAN is typically 25 to 35% too narrow, by our tests."], "structure": {"cell": {"a": 4.047, "c": 13.049}, "sites": [["K", "4e", 0, 0, 0.3549], ["Zn", "2a", 0, 0, 0], ["F", "4c", 0, 0.5, 0], ["F", "4e", 0, 0, 0.1548]], "relaxed_in": "r²SCAN", "starting_structure": "a measured one from the Crystallography Open Database"}, "values": {"electronic_permittivity": 2.03, "refractive_index": 1.43, "principal_refractive_indices": [1.423, 1.428, 1.428], "birefringence": 0.005, "reflectance_below_the_gap": 0.031, "electronic_polarisability_Å3_per_formula_unit": 6.54, "electronic_permittivity_tensor": [[2.04, 0, 0], [0, 2.04, 0], [0, 0, 2.02]], "born_charges_e": [{"site": "K", "mean": 1.17, "tensor": [[1.15, 0, 0], [0, 1.15, 0], [0, 0, 1.2]]}, {"site": "Zn", "mean": 2.21, "tensor": [[2.29, 0, 0], [0, 2.29, 0], [0, 0, 2.06]]}, {"site": "F1", "mean": -1.15, "tensor": [[-0.94, 0, 0], [0, -1.67, 0], [0, 0, -0.84]]}, {"site": "F2", "mean": -1.12, "tensor": [[-0.99, 0, 0], [0, -0.99, 0], [0, 0, -1.39]]}]}, "ground_state": {"method": "r²SCAN", "program": "dft", "energy_above_hull_meV_per_atom": 0, "magnetic_order": "none"}, "run_times": {"this_property": ["HSE06 single point (7 atoms, 32 k-points): 9 s on 16 vCPUs (AMD EPYC).", "HSE06 DFPT permittivity and Born charges with their ground state (7 atoms, 32 k-points, further k-points of its own for the field's response): 17 s on 16 vCPUs (AMD EPYC).", "Together these used 6.9 vCPU-minutes."]}}